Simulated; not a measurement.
{"formula": "Mn5Pd10In4Sb", "space_group": "R-3m", "property": "magnetic ground state among collinear orders", "method": {"name": "r²SCAN", "program": "dft", "known_error": "On metals of V to Ni other than oxides and halides in our tests, it told rightly whether a magnet has a net moment or is an antiferromagnet in 82 of 96, made strong magnets' net moments 14% too large on average, and gave moments to 13 of 22 that have no magnetic order. Its competing phases and elements may have used any of our builds. Put on one zero, their energies agreed within 0.13 meV per atom in nine of ten, but about one magnetic run in fifty ended in another state."}, "notes": ["The moments are spins alone, and a site's is that within a sphere whose radius is about 0.4 of its atom's shortest bond.", "A label such as Mn1 counts that element's sites, in the structure's order.", "The values with spin–orbit coupling rest on a further run, with no atom moved and the spins started along c. All the others leave it out.", "Moments that are too large can reverse the polarisation's sign, as they do in iron.", "In our tests r²SCAN made most magnetic metals' net moments too large, a few by over half. A weak moment can be several times too large, and even a large one may not be real."], "caution": "Some of these results are doubtful; see the notes after them.", "structure": {"cell": {"a": 4.515, "c": 55.329}, "sites": [["Mn", "3a", 0, 0, 0], ["Mn", "6c", 0, 0, 0.201], ["Mn", "6c", 0, 0, 0.3998], ["Pd", "6c", 0, 0, 0.0498], ["Pd", "6c", 0, 0, 0.1501], ["Pd", "6c", 0, 0, 0.2503], ["Pd", "6c", 0, 0, 0.35], ["Pd", "6c", 0, 0, 0.45], ["In", "6c", 0, 0, 0.0996], ["In", "6c", 0, 0, 0.3002], ["Sb", "3b", 0, 0, 0.5]], "relaxed_in": "r²SCAN", "starting_structure": "a calculated one from the Materials Project"}, "values": {"magnetic_order": "ferromagnetic", "kind_of_order_is_decided_in_this_method": true, "net_moment_μB_per_formula_unit": 22.2, "magnetisation_T": 0.79, "site_moments_μB": {"Mn1": 4.22, "Mn2": 4.21, "Mn3": 4.22, "Pd1": 0.11, "Pd2": 0.07, "Pd3": 0.11, "Pd4": 0.11, "Pd5": 0.1, "In1": -0.03}, "spin_polarisation_at_fermi_level_percent": -16, "with_spin_orbit": {"sizes_of_spin_moments_μB": {"Mn": 4.22}, "net_spin_moment_μB_per_formula_unit": 22.15}, "without_it_on_the_same_k_points": {"sizes_of_spin_moments_μB": {"Mn": 4.22}, "net_spin_moment_μB_per_formula_unit": 22.17}, "list_of_orders": [{"order": "parallel spins", "energy_meV_per_magnetic_atom": 0}, {"order": "spins opposed in none of the Mn2–Mn3 pairs at 4.48 Å, none of the Mn1–Mn3 pairs at 4.51 Å and all of the Mn2–Mn2 pairs at 4.61 Å", "energy_meV_per_magnetic_atom": 3.6}, {"order": "spins opposed in none of the Mn2–Mn3 pairs at 4.48 Å, all of the Mn1–Mn3 pairs at 4.51 Å and none of the Mn2–Mn2 pairs at 4.61 Å", "energy_meV_per_magnetic_atom": 10.1}, {"order": "spins opposed in all of the Mn2–Mn3 pairs at 4.48 Å, all of the Mn1–Mn3 pairs at 4.51 Å and all of the Mn2–Mn2 pairs at 4.61 Å", "energy_meV_per_magnetic_atom": 12.1}]}, "ground_state": {"method": "r²SCAN", "program": "dft", "energy_above_hull_meV_per_atom": 12}, "notes_on_the_results": {"notes": ["By their coarse meshes of k-points, the list's energies can be several meV off.", "The polarisation is averaged over about 0.1 eV, and is negative since it favours the minority spin.", "This is the lowest state found from 22 collinear starts. The list's distances and energies, per Mn, are from rougher runs with fewer k-points, on the structure relaxed from parallel spins. With the two compared states relaxed and with the full k-points, the best other state of short period (spins opposed in none of the Mn2–Mn3 pairs at 4.48 Å, all of Mn1–Mn3 at 4.51 Å and none of Mn2–Mn2 at 4.61 Å) lies 11.7 meV per Mn higher. An order that turns over less often, as with two layers up and two down, or unevenly, as with one spin in four, lies closer to parallel spins, at +6.0 meV per Mn with the full k-points, but isn't counted as the best other state. The list leaves out further states, from +11.2 up."]}}